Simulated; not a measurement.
{"formula": "Zr2Pt2InSb", "space_group": "I-42d", "property": "Bader charges", "method": {"name": "r²SCAN, with Bader's analysis of the density", "program": "our DFT code", "known_error": "In our tests on over 100 crystals, our DFT code's and VASP's mean charges of an element differed by 0.01 e in the median, and by about 0.3 e at most, in perchlorates, where our DFT code's match a calculation with all the electrons."}, "notes": ["A Bader charge is not an oxidation state: in a salt it's usually smaller, and in an alloy it also counts how the atoms share the space.", "Our own script averages the atoms' charges, and gives any maximum of the density on a bond between two like atoms of a non-metal or metalloid to those atoms.", "The values leave out spin–orbit coupling.", "The remaining notes are on the crystal's structure and ground state.", "In an intermetallic compound, boride, carbide or silicide of a transition metal, the gap in r²SCAN can be too wide as well as too narrow.", "With spin–orbit coupling a gap in r²SCAN is usually too narrow, so it needn't be nearer the real one than the gap without."], "structure": {"cell": {"a": 6.374, "c": 12.792}, "sites": [["Zr", "8c", 0, 0, 0.2454], ["Pt", "8d", 0.2548, 0.25, 0.125], ["In", "4a", 0, 0, 0], ["Sb", "4b", 0, 0, 0.5]], "relaxed_in": "r²SCAN", "starting_structure": "a calculated one from the Open Quantum Materials Database"}, "values": {"mean_charges_e": {"Zr": 1.75, "Pt": -1.83, "In": 0.21, "Sb": -0.05}, "mean_basin_volumes_Å3": {"Zr": 14.9, "Pt": 26.7, "In": 21.5, "Sb": 25.1}}, "ground_state": {"method": "r²SCAN", "program": "our DFT code", "energy_above_hull_meV_per_atom": 0, "magnetic_order": "none"}, "run_times": {"this_property": ["Our DFT code, r²SCAN single point with Bader charges (12 atoms, 147 k-points): 27 s on 4 vCPUs (AMD EPYC)."]}}